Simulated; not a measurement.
{"formula": "LuVO4", "space_group": "I4_1/amd", "property": "point defect", "of": {"defect": "Cl on O's site"}, "method": {"name": "HSE06 supercell at one k-point, with the atoms held where r²SCAN left them after a search in PBEsol, and corrected for its size", "program": "VASP 6.6.1, with our DFT code for the band gap and the permittivities, and pydefect 0.10.1 for the correction", "known_error": "Twenty donors' levels were 0.13 eV from measured ones on average, but the eight deeper than 0.1 eV were 0.3 off and the worst 1.2."}, "notes": ["Charges from +1 to −1 were calculated, in a supercell of 72 atoms whose images lie 9.9 Å apart. There, at one mean-value k-point, away from Γ, VASP relaxed eight defect structures with PBEsol, and then, with r²SCAN, the best at each charge that the defect held. A relaxation stops, often at its first step in the second functional, once it is predicted to gain under 4 meV more in the first or 8 meV in the second, and that gain is counted. One that runs out of steps may have up to 50 meV left. The size correction (after Kumagai and Oba) uses a static permittivity of 9.4 to 16.0 by axis.", "Only the nearest neighbours are listed, so longer bonds may be left out.", "In such a compound of V, HSE06's gap may be too wide as well as too narrow, and the levels' depths err with it.", "The remaining notes are on the crystal's structure and ground state.", "In our tests on thirteen oxides of pentavalent V, the gap in r²SCAN was from 13% narrower than the measured one to 30% wider, and more often wider."], "caution": "Some of these results are doubtful; see the notes after them.", "values": {"host_band_gap_eV": 4.48, "stable_charges": [1, 0], "further_charges_may_be_stable": true, "transition_levels": [{"charges": "+1/0", "above_valence_band_eV": 2.98, "below_conduction_band_eV": 1.5}]}, "structure": {"origin_choice": 2, "cell": {"a": 7.016, "c": 6.215}, "sites": [["Lu", "4a", 0, 0.75, 0.125], ["V", "4b", 0, 0.25, 0.375], ["O", "16h", 0, 0.0631, 0.1996]], "relaxed_in": "r²SCAN", "starting_structure": "a measured one from the Crystallography Open Database"}, "ground_state": {"method": "r²SCAN", "program": "our DFT code", "energy_above_hull_meV_per_atom": 0, "magnetic_order": "none"}, "notes_on_the_results": {"notes": ["VASP then ran HSE06 on two of the defect's structures and on the perfect cell, with the atoms held. Those are the states that were stable in r²SCAN or might become so, and the hybrid hasn't tested any other charge. The valence-band top is the perfect cell's highest level, moved by r²SCAN's step from its k-point to the true top, and the gap of 4.5 eV is HSE06's by our DFT code.", "As the Fermi level rises through the gap, the defect's charge goes from +1 to 0. (+1/0) lies 2.98 eV above the valence-band top and 1.50 eV below the conduction-band bottom. No negative state was found to be stable in the gap.", "Counting from the valence-band top, the study from r²SCAN's energies, in the same gap, has (+1/0) at 3.29 eV.", "At a charge of +1, it has 1 V at 2.12 Å and 2 Lu at 2.54 to 2.71 Å, where O had 1 V at 1.71 Å and 2 Lu at 2.24 to 2.41 Å. At a charge of 0, with one unpaired electron and 89% of the atoms' spin on one V, it has 1 V at 2.20 Å and 2 Lu at 2.50 to 2.68 Å, where O had 1 V at 1.71 Å and 2 Lu at 2.24 to 2.41 Å.", "At a charge of −1 the extra electrons spread widely from each of the search's usual starting structures that settled in PBEsol, whose conduction band lies too low. So three distorted starting structures were relaxed again at a k-point where that band lies 0.26 eV higher. None gave a settled structure with those electrons localised in the gap. A DX centre isn't ruled out."]}, "run_times": {"this_property": ["Our DFT code, r²SCAN single point (12 atoms, 4×4×4 k-mesh): 7 s on 4 vCPUs (AMD EPYC).", "Our DFT code, HSE06 single point (12 atoms, 32 k-points): 12 s on 16 vCPUs (AMD EPYC).", "Our DFT code, r²SCAN single point with band energies (12 atoms, 5×5×5 k-mesh, bands at 4 k-points): 6 s on 4 vCPUs (AMD EPYC).", "Our DFT code, r²SCAN DFPT Γ-point phonons, permittivity and Born charges with their ground state (12 atoms, 4×4×4 k-mesh, further k-points of its own for the field's response): 11 s on 16 vCPUs (AMD EPYC).", "pydefect, finite-size charge corrections, 9 runs: 2 s each on 4 vCPUs, summing to 18 s.", "Its runs, timed or not, include those on the perfect crystal, and the semilocal search for the defect's structures."]}}